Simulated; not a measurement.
{"film": "amorphous In–Ga–Zn oxide (In:Ga:Zn = 2:1:2)", "defect": "an oxygen vacancy", "series": "Oxygen vacancies in amorphous In–Ga–Zn oxide (In:Ga:Zn = 2:1:2), from site to site", "method": "Plane-wave PAW DFT in our DFT code, at the one k-point (¼, ¼, ¼) and at the film's own fixed lattice. r²SCAN found the structures, with the middle of a smooth cutoff at 330 eV in the searches and then at 540 eV. HSE06, DD-PBE0 and HISS are single points at those structures, at 510 eV. DD-PBE0 has 1/ε∞ = 0.265 of exact exchange, by the film's calculated ε∞, and HISS is a double range-separated hybrid. An even number of electrons was relaxed without spin, and then tested for a lower magnetic state in r²SCAN, but in the hybrids only at saddles with a narrow gap. \"HSE06, relaxed\" is no single point, but has each structure converged again in HSE06. At each charge DFT relaxed starting structures about the site, and for a full shell that stayed there a learned potential proposed more. The lowest form at the site was taken, which needn't be the lowest in the cell. Where hops were searched, it then settled, step by step, into any lower minimum that it reaches with its electrons kept, either over less than 0.2 eV or, if that minimum is no hop away, by a way no higher than its lowest hop. Values are for the settled form unless they say otherwise. A vacancy lies at that O site of the perfect film which is left over when all O are matched to those by the least movement, so it can move while trapped electrons stay on some of the same metals. An ionised one often settles at another site, and its main level then includes that move. Annealing, which wasn't done, would let an ionised one find lower sites and the glass close up further about it, and so raise its levels. A formation energy has the Fermi level at the conduction edge, counts O from ½O₂ and H from ½H₂ at rest, and has Kumagai and Oba's correction for a charge's images. A level (q/q′) is the Fermi level at which those charges tie. Levels are counted from the same method's conduction edge in the perfect cell, with its atoms at rest, so a negative one is in the gap and a positive one in the band. That edge is at Γ, from a 2×2×2 mesh. Electrons that spread over more than a quarter of the atoms are the band's, and give no value. Atoms' shares and charges, lengths and harmonic wavenumbers are r²SCAN's. A free energy adds the ideal gas and three modes for each atom that comes or goes, and no other change in the film's vibrations or edges. To see whether the glass itself had relaxed, each full shell's form was undone, with any missing O put back in the best of up to 25 holes. A form one hop away wasn't, and may include such a gain. It's the end of one of the lowest few hops, and others may end lower. In, Ga and Zn count as bonded to O within 2.65, 2.35 and 2.5 Å, and to H within 2.45, 2.2 and 2.25. A bond to O is broken or made if it passes that by 0.15 Å on both sides. Coordinates are in Å from the O, the vacant site, the H or the middle of two H.", "film's_making": "The film is modelled by 7 cubic, periodic and stoichiometric cells of 161 atoms, with no surface and no hydrogen of their own. A learned potential cooled each from a melt, at 10 K/ps from 1,900 to 700 K, at no pressure. 1 more of this film's cells was dropped for beginning to crystallise. r²SCAN relaxed the cells to zero pressure, though a cube keeps a shear stress of about 1 GPa, and aged them: it put a vacancy (neutral, and +2) or a proton at each O, or a hydride beside each metal atom, relaxed, undid that and relaxed again, and kept any form that was over 0.04 eV lower with no O–O or metal–metal bond. A wider search can still find lower ones. A sputtered or ALD film isn't made so, and its structure may differ.", "known_errors": "At 34 sites r²SCAN's search was repeated with twice the effort and another seed. Of their 60 forms, 49 kept their energy within 0.05 eV. Seven came out lower, by up to 0.4 eV (about 30% of r²SCAN's gap), and four higher, by up to 0.75. Forms in five compositions were relaxed again in cells eight times as large, in r²SCAN at the lower cutoff and with no new search. Some bare vacancies then gave their electrons to the band, and fell by 0.4 to 1.5 eV (30% of r²SCAN's gap or more), so the small cell can hold forms that a film wouldn't. They were all three neutral ones whose filled level lay within 0.3 eV of the conduction edge, three of 13 from there to 0.7, and seven of nine at +1 within 0.6, but none of 13 deeper forms. With electrons kept at the defect, 39 levels moved by 0.05 eV (root mean square; 4% of that gap), and 81 formation energies by 0.06, but 20 others, in which more than five atoms move over 0.5 Å, by 0.18 (15%). At the same structures, 16 r²SCAN levels differed in VASP by 0.04 eV, and 40 formation energies by 0.07 (root mean squares; 3 and 5% of the gap). From each method's conduction edge, 29 levels lay on average 0.57 eV higher in r²SCAN than in the RPA with G₀W₀'s edge, and 0.40 higher in HSE06 (19 and 14% of G₀W₀'s gap). DD-PBE0's and HISS's differed from the RPA's by 2 and 5% of it (root mean squares), though their gaps are 17% wider. Where the ionised vacancy barely stays at its site, how far it settles depends on the search. ", "lab_check": "We found no measured thermodynamic level or formation energy of this defect in an amorphous film, so those and their trends with composition are unchecked. In crystalline ZnO, each method makes the vacancy deep, with no stable +1 charge, as is observed. Its filled level's depth there was 32% (1.0 eV) less than its absorption peak's energy in HSE06, which misses our bar of 0.8 eV, and 9 to 11% less in DD-PBE0 and HISS. With no bar set, 53 neutral vacancies' filled levels in amorphous InGaZnO₄ were compared with the mean optical depths of states in two sorts of transistor, which were put down to vacancies only by comparison with DFT. On average HSE06's were 17 and 31% too shallow, DD-PBE0's 36 and 13% too deep, and HISS's within 15%. HSE06's gap of amorphous InGaZnO₄ is 21% under measured ones, and DD-PBE0's and HISS's are 8 to 9% over.", "cell": {"atoms": "In28 Ga14 Zn28 O91", "side_Å": 12.74, "film's_density_g/cm³": 6.03}, "site": "cell 1, site 81 (InGaZn2), an O that was chosen at random, apart from its cell's others", "that_O_in_the_perfect_film": {"its_metals_(and_how_many_O_each_has)": "Ga at 1.94 Å (5 O), Zn at 1.98 Å (4 O), Zn at 1.99 Å (4 O), In at 2.22 Å (5 O)", "Bader_charge_e": -1.32, "electron's_potential_energy_over_the_mean_at_O_eV": -0.21, "atoms_within_3.5_Å_xyz": "O 0.00 0.00 0.00; Ga -1.85 0.31 0.46; Zn 0.90 1.46 -1.00; Zn 0.48 -1.44 -1.30; In 0.76 -0.48 2.03; O -1.31 -0.11 2.38; O -2.33 1.02 -1.23; O 1.38 1.62 1.97; O 1.29 -2.71 -0.04; O -1.18 -2.02 -2.04; O 2.73 -0.61 1.40; O -2.07 2.07 1.20; O 1.81 -0.61 -2.52; O -2.90 -1.25 0.50; O -0.24 1.93 -2.62; O 2.75 1.72 -0.57; Zn -1.53 0.34 -2.91; O 0.12 3.28 -0.45"}, "cell's_gap_eV": {"r²SCAN": 1.28, "HSE06": 2.4, "DD-PBE0": 3.24, "HISS": 3.3, "HSE06, relaxed": 2.45}, "calculated_static_permittivity_in_the_correction": 13.2, "charges": [{"charge": "+2", "starting_structures": "29, of which 15 went to another place or bonding", "has_settled_at_another_O_site": {"its_metals_(and_how_many_O_each_has)": "Ga at 1.90 Å (5 O), Zn at 1.97 Å (5 O), Zn at 1.98 Å (4 O), Zn at 2.08 Å (4 O)", "Bader_charge_e": -1.3, "electron's_potential_energy_over_the_mean_at_O_eV": 0.36}, "from_the_chosen_site_Å": 2.82, "film's_change": {"furthest_move": "O by 2.82 Å", "move_over_0.5_Å": "5 O, 2 Zn and 1 In", "bonds_broken": "3 In–O, 1 Ga–O and 6 Zn–O", "bonds_made": "2 In–O and 5 Zn–O"}, "atoms_within_3.5_Å_xyz": "Ga 0.58 -0.77 1.92; O 0.31 1.03 1.87; Zn -1.70 0.91 -1.00; Zn 1.02 -0.66 -1.97; O -0.91 -0.51 -2.21; O 1.89 0.96 -1.30; Zn 0.88 2.54 -0.40; O -0.51 -2.19 1.59; O -1.03 2.59 -0.22; O 2.31 -0.99 1.23; O -2.96 -0.54 -0.15; O 1.21 -2.51 -1.16; Zn 3.10 0.56 0.32; Zn -2.33 -2.10 0.76; Zn -1.39 -2.50 -2.00; In -1.19 2.57 2.04", "formation_energy_eV": {"r²SCAN": 1.87, "HSE06": 2.11, "DD-PBE0": 2.87, "HISS": 3.23, "HSE06, relaxed": 2.16}, "of_which_the_images'_correction_in_r²SCAN_eV": 0.43, "formation_energy_at_the_chosen_site,_before_it_settles_eV": {"r²SCAN": 4.04, "HSE06": 4.35, "DD-PBE0": 5.12, "HISS": 5.54}}, {"charge": "+1", "starting_structures": "5, of which 5 gave electrons to the conduction band", "no_form": "r²SCAN found none here, and the hybrids weren't tried."}, {"charge": "0", "starting_structures": "35, of which 3 gave electrons to the conduction band", "trapped_electrons": {"of_the_highest_filled_level": "Zn with 3 O has 16% (and gains 0.44 e), Zn with 3 O has 16% (and gains 0.41 e), Ga with 4 O has 10% (and gains 0.37 e)", "closest_of_those_metals": "Zn–Zn at 2.50 Å, against 2.94 in the perfect film"}, "film's_change": {"furthest_move": "In by 0.74 Å", "move_over_0.5_Å": "1 In and 1 Ga", "bonds_broken": "1 In–O, 1 Ga–O and 1 Zn–O", "bonds_made": "1 In–O and 1 Ga–O"}, "atoms_within_3.5_Å_xyz": "Zn 0.35 -1.12 -1.07; Ga -1.69 0.29 0.39; Zn 0.72 1.35 -0.92; O -1.12 -0.14 2.35; O -2.32 1.05 -1.26; O 1.22 -2.62 -0.08; In 0.97 -0.38 2.74; O 1.33 1.66 2.11; O 2.61 -0.55 1.44; O -1.12 -2.05 -1.95; O -2.05 2.00 1.21; O -2.84 -1.21 0.51; O 1.79 -0.64 -2.52; O 2.64 1.73 -0.57; O 0.09 3.24 -0.42; O -0.29 2.01 -2.69; Zn -1.55 0.43 -2.97", "trapped_electrons'_Kohn–Sham_level_eV": {"r²SCAN": -0.57, "HSE06": -1.15, "DD-PBE0": -1.92, "HISS": -1.66, "HSE06, relaxed": -1.21}, "formation_energy_eV": {"r²SCAN": 4.33, "HSE06": 4.21, "DD-PBE0": 4.27, "HISS": 4.82, "HSE06, relaxed": 4.19}}], "level_(+2/0)_from_the_conduction_edge_eV": {"r²SCAN": 1.23, "HSE06": 1.05, "DD-PBE0": 0.7, "HISS": 0.79, "HSE06, relaxed": 1.02}, "stable_charge_at_the_conduction_edge,_before_any_hop": {"r²SCAN": "+2", "HSE06": "+2", "DD-PBE0": "+2", "HISS": "+2", "HSE06, relaxed": "+2"}, "those_methods_agree_on_it": true, "levels_with_every_charge_at_the_chosen_site_eV": {"(+2/0)": {"r²SCAN": 0.14, "HSE06": -0.07, "DD-PBE0": -0.43, "HISS": -0.36}}, "notes": ["At charge +2, it settled further once its search was pooled with another in this cell.", "At charge +2, the film doesn't go back once the defect is undone, but in r²SCAN stays 0.08 eV over where it began."], "note_on_the_runs": "A run of rough relaxations has up to four, with the time of all and the steps of the longest.", "run_times": ["rough r²SCAN relaxations of a search, in our DFT code, 29 runs (160 to 161 atoms): 57 to 470 s each on 8 vCPUs (AMD EPYC, Intel Xeon).", "relaxations with a learned potential, and not DFT, 2 runs (160 atoms): 6 to 8 s each on one shared H100.", "rough r²SCAN relaxations of a search, in our DFT code, 9 runs (160 to 161 atoms): 194 to 1,484 s each on 4 vCPUs (AMD EPYC, AMD EPYC 9755, Intel Xeon).", "r²SCAN relaxation and single point, in our DFT code, 4 runs (160 to 161 atoms): 144 to 363 s each on 8 vCPUs (AMD EPYC, AMD EPYC 9755).", "single points in HSE06, DD-PBE0, HISS, with the search for lower states, in our DFT code (160 atoms): 49 s on one H100.", "HSE06 relaxation and single point, in our DFT code (160 atoms): 22 s on one H100.", "single points in HSE06, DD-PBE0, HISS, with the search for lower states, in our DFT code, 3 runs (160 to 161 atoms): 35 to 44 s each on one H200.", "HSE06 relaxation and single point, in our DFT code, 3 runs (160 to 161 atoms): 20 to 26 s each on one H200.", "the molecule O₂ in each method, in our DFT code (2 atoms): 48 s on one H200.", "r²SCAN force constants by finite differences, in our DFT code (161 atoms): 152 s on 8 vCPUs (AMD EPYC).", "rough r²SCAN relaxations of a search, in our DFT code (161 atoms): 8 s on one H200.", "r²SCAN relaxation and single point, in our DFT code (161 atoms): 17 s on one H200.", "single points in r²SCAN, HSE06, DD-PBE0, HISS, with the search for lower states, in our DFT code (161 atoms): 134 s on one H200.", "single points in HSE06, with the search for lower states, in our DFT code (161 atoms): 34 s on one H200."]}